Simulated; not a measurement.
{"formula": "CsNa3Hg4F12", "space_group": "Im-3", "property": "band gap", "method": {"name": "HSE06, without phonons or spin–orbit coupling, but for the values that name the coupling", "program": "dft", "known_error": "In our tests on 150 semiconductors to which it gave 1 to 4 eV, HSE06 missed the measured gap by 0.3 eV on average, and was up to about 1 eV too narrow in ionic ones."}, "notes": ["The change that spin–orbit coupling makes to the gap is from HSE06 made self-consistent with it.", "In our tests on 16 gaps under 4 eV, HSE06 with the coupling was 0.2 eV narrower than measured on average, and it can be 1 eV narrower in an ionic crystal."], "structure": {"cell": {"a": 8.639}, "sites": [["Cs", "2a", 0, 0, 0], ["Na", "6b", 0, 0.5, 0.5], ["Hg", "8c", 0.25, 0.25, 0.25], ["F", "24g", 0, 0.1829, 0.314]], "relaxed_in": "r²SCAN", "starting_structure": "a calculated one from the Alexandria database"}, "values": {"band_gap_eV": 2.93, "gap_type": "indirect", "valence_top_at": "H", "conduction_bottom_at": "Γ", "least_direct_gap_eV": 2.96, "least_direct_gap_at": "Γ", "band_gap_with_spin_orbit_eV": 2.81, "gap_type_with_spin_orbit": "direct, or nearly so", "least_direct_gap_with_spin_orbit_eV": 2.81}, "ground_state": {"method": "r²SCAN", "program": "dft", "energy_above_hull_meV_per_atom": 38, "band_gap_eV": 1.69, "band_gap_with_spin_orbit_eV": 1.58, "magnetic_order": "none"}, "run_times": {"this_property": ["HSE06 single point with band energies, 2 runs (20 atoms, 3×3×3 k-mesh): 19 s (bands at 2 k-points) and 34 s (bands at 1 k-point) on 16 vCPUs (Intel Xeon).", "HSE06+SOC single point with band energies (20 atoms, 3×3×3 k-mesh, bands at 1 k-point): 1.8 min on 32 vCPUs (Intel Xeon).", "Together these used 71 vCPU-minutes."]}}